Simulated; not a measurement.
{"material": "amorphous Zr₅₄Y₄₆ oxynitride with 5% N", "family": "amorphous high-κ oxides", "design": {"base": "Zr", "second": "Y", "second_percent": 46, "third": null, "third_percent": 0, "fourth": null, "fourth_percent": 0, "nitrogen": 5}, "nominal_atomic_percent": {"N": 3.17, "O": 60.16, "Y": 16.87, "Zr": 19.8}, "method": "One cell of this glass, which learned potentials quenched from the melt and DFT then relaxed. One cell's values scatter about the glass's. Springs kept the hot anions from pairing. So fast a quench leaves more disorder than a real glass has, and the composition may really crystallise or unmix. VASP then calculated the cells in r²SCAN+rVV10 at one k-point, without spin. A learned potential proposes how the ions follow a strain or a field, and directions in which it slides are pinned. That can leave one cell's modulus a fifth too high. The moduli are Voigt's averages, an upper bound. Neighbours are counted within 1.32 times the cation's usual distance to its three nearest anions, and their means are over the cations. The mean bond length averages each kind of bond's median. The formation energy is from the elements' crystals and molecules, with no correction. The electrons' responses are plain r²SCAN's. The spectrum is of independent electrons on a finer mesh, with the empty bands raised by HSE06's shift. Tauc's line is fitted where α is 30,000 to 200,000 per cm, and no gap is given where it ends well below the cells' lowest transitions. The index is at 633 nm, from ε∞ in a finite field, with that spectrum's dispersion.", "check_against_measurements": {"summary": "Against measurements on dense films and bulk glasses of oxides and oxynitrides, this method's mean error, and its root-mean-square error in a change, were: density 1% low and 5% (45 cases); Young's modulus 18% low and 21% (29 cases); index 1% high and 3% (34 cases); dielectric constant κ 3% low and 37% (76 cases); Tauc gap 13% low and 23% (31 cases, and 1 with no value). Over amorphous materials of all sorts, they were 1% high and 2% for 50 bond lengths, and 1% high and 13% for 53 coordination numbers. No formation energy or thermal conductivity was compared.", "properties": {"density": {"bar": "met", "least_change_taken_as_resolved": "12%"}, "Young's modulus": {"bar": "missed, with an error in a change of 21% (23% among films), against a bar of 11% and 64% for predicting no change", "least_change_taken_as_resolved": "26%"}, "refractive index": {"bar": "missed, with an error in a change of 4.1% among films, against a bar of 3.5% and 19% for predicting no change", "least_change_taken_as_resolved": "7%"}, "dielectric constant κ": {"bar": "missed, with an error in a change of 37% (45% among films), against a bar of 15% and 90% for predicting no change", "least_change_taken_as_resolved": "57%"}, "Tauc gap": {"bar": "missed, with an error in a change of 23%, against a bar of 9% and 39% for predicting no change", "least_change_taken_as_resolved": "26%"}, "mean bond length": {"bar": "missed, with an error in a change of 2.7% among films, against a bar of 2% and 22% for predicting no change", "least_change_taken_as_resolved": "4%"}, "mean coordination number": {"bar": "missed, with an error in a change of 13% (15% among films), against a bar of 10% and 69% for predicting no change", "least_change_taken_as_resolved": "17%"}}}, "known_limit": "In the comparison with measurements, five of nine films with much La or Zr had a calculated κ of 1.6 to 1.8 times the measured one, though two of LaLuO₃ had a third too little. So a rise in κ that comes from adding either may not be real.", "atoms_in_the_cell": {"N": 3, "O": 61, "Y": 17, "Zr": 20}, "density_g_per_cm3": 5.272, "youngs_modulus_gpa": 86.869, "mean_coordination": 6.432, "mean_bond_length_angstrom": 2.214, "formation_energy_ev_per_atom": -3.605, "static_dielectric_constant": 23.506, "refractive_index": 2.127, "tauc_gap_ev": 4.258, "bulk_modulus_gpa": 104.239, "shear_modulus_gpa": 31.911, "electronic_dielectric_constant": 4.352, "hse06_gap_between_levels_at_gamma_ev": 4.082, "failures": [], "structure_from_the_learned_potential": {"cubic_cell_side_angstrom": 11.119, "positions_angstrom": {"N": [[8.835, 7.508, 4.127], [9.821, 7.636, 0.726], [3.037, 4.809, 3.361]], "O": [[5.698, 8.285, 4.717], [9.948, 4.228, 3.737], [5.581, 7.421, 10.248], [8.566, 7.828, 8.63], [7.585, 9.403, 1.088], [7.072, 4.549, 2.929], [4.321, 2.067, 3.297], [7.265, 1.972, 1.576], [3.318, 9.202, 9.802], [5.654, 10.23, 9.881], [6.441, 9.552, 7.549], [0.487, 8.64, 2.813], [8.859, 11.029, 8.531], [10.456, 10.555, 4.343], [1.965, 7.287, 0.691], [0.678, 5.401, 1.721], [0.199, 9.135, 9.674], [4.737, 10.435, 3.95], [2.173, 1.071, 9.638], [0.797, 6.312, 4.688], [1.813, 1.352, 2.311], [3.094, 4.416, 6.625], [2.282, 10.457, 0.885], [3.456, 7.832, 3.062], [1.29, 2.77, 4.735], [9.035, 3.153, 8.061], [1.533, 3.281, 0.492], [8.605, 5.565, 10.151], [0.476, 5.017, 7.209], [10.685, 10.454, 1.144], [0.34, 10.617, 7.469], [0.284, 5.608, 10.017], [10.176, 1.866, 10.199], [9.015, 9.468, 6.236], [4.537, 1.179, 8.688], [11.023, 7.659, 7.324], [4.573, 1.269, 0.711], [3.197, 1.712, 6.302], [7.198, 1.05, 6.595], [0.923, 2.273, 7.639], [5.306, 3.834, 5.27], [6.294, 3.985, 10.998], [5.944, 7.438, 2.047], [7.75, 10.399, 3.639], [1.812, 8.451, 5.823], [2.254, 10.619, 4.137], [10.118, 1.449, 6.084], [8.912, 5.044, 6.187], [3.933, 5.555, 0.521], [5.939, 4.154, 7.929], [9.39, 3.865, 1.032], [2.939, 7.025, 8.122], [8.14, 2.21, 4.522], [10.416, 1.642, 2.518], [7.171, 1.372, 9.862], [6.62, 5.941, 5.342], [3.184, 4.141, 9.406], [3.776, 6.726, 5.474], [4.936, 10.013, 1.459], [3.813, 9.53, 7.028], [5.796, 6.938, 7.678]], "Y": [[7.294, 3.255, 6.415], [8.228, 3.237, 10.322], [9.248, 9.021, 2.451], [5.482, 3.289, 1.715], [7.753, 7.687, 10.716], [4.088, 7.95, 0.738], [10.802, 8.327, 5.107], [6.691, 0.184, 0.489], [10.699, 3.646, 5.849], [7.288, 7.971, 6.23], [1.826, 8.991, 8.083], [9.879, 5.874, 8.231], [0.856, 3.39, 2.664], [1.233, 0.756, 5.871], [0.763, 1.245, 0.19], [5.09, 6.176, 3.611], [5.183, 5.219, 9.789]], "Zr": [[6.444, 0.356, 8.334], [3.669, 0.328, 2.518], [2.098, 5.022, 10.926], [9.822, 9.345, 8.15], [3.74, 0.037, 10.374], [3.645, 8.978, 5.062], [2.912, 2.482, 8.156], [4.941, 8.571, 8.533], [1.864, 6.528, 2.991], [6.145, 9.26, 2.986], [0.62, 10.866, 2.849], [10.194, 1.478, 8.268], [8.752, 2.772, 2.674], [8.388, 5.581, 4.237], [8.615, 0.296, 5.225], [4.972, 5.394, 6.609], [1.904, 6.25, 6.54], [3.43, 3.219, 4.769], [0.526, 8.697, 0.46], [10.161, 5.65, 0.461]]}}, "structure_relaxed_by_dft": {"cubic_cell_side_angstrom": 11.11, "positions_angstrom": {"N": [[8.812, 7.517, 4.113], [9.827, 7.637, 0.712], [3.023, 4.803, 3.364]], "O": [[5.702, 8.28, 4.733], [9.937, 4.227, 3.728], [5.575, 7.409, 10.247], [8.553, 7.811, 8.606], [7.583, 9.386, 1.075], [7.034, 4.581, 2.925], [4.307, 2.064, 3.283], [7.246, 1.981, 1.578], [3.315, 9.184, 9.809], [5.651, 10.222, 9.877], [6.434, 9.534, 7.547], [0.496, 8.635, 2.797], [8.843, 11.014, 8.531], [10.456, 10.542, 4.353], [1.986, 7.273, 0.684], [0.682, 5.408, 1.719], [0.203, 9.133, 9.669], [4.738, 10.425, 3.953], [2.167, 1.066, 9.621], [0.786, 6.316, 4.692], [1.807, 1.357, 2.296], [3.082, 4.407, 6.617], [2.291, 10.441, 0.886], [3.46, 7.824, 3.059], [1.286, 2.753, 4.727], [9.025, 3.152, 8.046], [1.519, 3.288, 0.489], [8.596, 5.559, 10.142], [0.482, 5.004, 7.212], [10.692, 10.452, 1.132], [0.326, 10.61, 7.464], [0.29, 5.614, 10.013], [10.165, 1.868, 10.182], [9.006, 9.462, 6.234], [4.528, 1.186, 8.686], [11.026, 7.652, 7.321], [4.564, 1.271, 0.705], [3.198, 1.701, 6.296], [7.197, 1.054, 6.593], [0.919, 2.269, 7.625], [5.29, 3.847, 5.245], [6.291, 3.97, 10.98], [5.95, 7.434, 2.052], [7.748, 10.415, 3.623], [1.808, 8.456, 5.823], [2.257, 10.614, 4.125], [10.114, 1.449, 6.074], [8.915, 5.053, 6.181], [3.961, 5.527, 0.542], [5.914, 4.131, 7.915], [9.384, 3.858, 1.038], [2.951, 7.019, 8.12], [8.14, 2.217, 4.527], [10.402, 1.629, 2.528], [7.165, 1.369, 9.857], [6.618, 5.927, 5.356], [3.179, 4.154, 9.4], [3.777, 6.73, 5.477], [4.94, 10.003, 1.46], [3.808, 9.53, 7.031], [5.789, 6.907, 7.698]], "Y": [[7.279, 3.264, 6.388], [8.225, 3.229, 10.309], [9.249, 9.019, 2.439], [5.439, 3.297, 1.694], [7.739, 7.672, 10.702], [4.103, 7.942, 0.753], [10.799, 8.33, 5.11], [6.694, 0.186, 0.495], [10.688, 3.643, 5.847], [7.294, 7.945, 6.255], [1.823, 8.989, 8.083], [9.872, 5.863, 8.228], [0.849, 3.394, 2.663], [1.232, 0.748, 5.867], [0.762, 1.253, 0.177], [5.102, 6.154, 3.606], [5.188, 5.213, 9.775]], "Zr": [[6.425, 0.358, 8.323], [3.662, 0.319, 2.517], [2.106, 5.036, 10.926], [9.819, 9.337, 8.157], [3.738, 0.036, 10.366], [3.651, 8.971, 5.061], [2.908, 2.494, 8.146], [4.93, 8.558, 8.53], [1.858, 6.534, 2.994], [6.154, 9.249, 2.998], [0.616, 10.877, 2.845], [10.184, 1.468, 8.25], [8.74, 2.76, 2.671], [8.381, 5.58, 4.223], [8.611, 0.286, 5.229], [4.957, 5.39, 6.6], [1.895, 6.251, 6.537], [3.423, 3.204, 4.76], [0.549, 8.694, 0.462], [10.152, 5.643, 0.459]]}}, "run_times": ["melt and quench on the learned potential PET-MAD-S 1.6 (with VASP's single points, to correct its pressure), 6 runs (101 to 103 atoms): 5,055 to 13,299 s each on 4 vCPUs (AMD EPYC).", "r²SCAN+rVV10 relaxation in VASP, 6 runs (101 to 103 atoms): 377 to 1,090 s each on 16 vCPUs (AMD EPYC).", "r²SCAN response to a field in VASP, 4 runs (101 atoms): 1,701 to 2,495 s each on 16 vCPUs (AMD EPYC).", "r²SCAN+rVV10 force constants in VASP, 4 runs (101 atoms): 560 to 722 s each on 16 vCPUs (AMD EPYC, Intel Xeon).", "r²SCAN+rVV10 elastic constants in VASP, 6 runs (101 to 103 atoms): 808 to 1,719 s each on 16 vCPUs (AMD EPYC).", "HSE06 levels in VASP, 4 runs (101 atoms): 304 to 435 s each on 16 vCPUs (AMD EPYC).", "r²SCAN optical spectrum in VASP, 4 runs (101 atoms): 590 to 1,301 s each on 16 vCPUs (AMD EPYC, Intel Xeon)."]}